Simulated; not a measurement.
{"formula": "YSc2Zn6", "space_group": "P6/mmm", "property": "orbital make-up of the electronic states", "method": {"name": "r²SCAN, with Löwdin's projections of the states", "program": "our DFT code", "known_error": "In our tests on 61 crystals, our DFT code and VASP agreed within 0.05 eV on a centre and 1 point on a share nine times in ten, but another choice of orbitals often changes a share by 10 to 60% of itself, and typically moves a centre by 0.1 eV, or by 0.3 for an early metal's d and 0.7 for a metal's p."}, "notes": ["Our DFT code projects the states on free atoms' orbitals, made orthogonal by Löwdin's method, and our own script averages over energy, so counts and shares are approximate.", "A shell's centre is the mean energy of the middle 80% of its filled states, over all its element's atoms, and its marks are the means around their 10% and 90% points. Its count includes its share of the bonds, so a formally empty shell has one too.", "In our tests against measurement (in arXiv:1505.05245 and arXiv:2007.11150), r²SCAN put the d states of Zn and Cd 1.6 to 3.2 eV too high.", "Energies are from the Fermi level, and states are counted down to −17 eV. A shell may have gaps between its marks, so its centre is a mean and needn't be a level. Weight in a distant band can pull a mark far out, and the centre too.", "Densities of states are of both spins, and are converged to about 5%, except beside narrow peaks and in dips. Those at the Fermi level are averaged over about 0.1 eV, so beside a steep edge they take in its tail.", "The rest of the states lies in shells that aren't named, such as most elements' outer s, or in no orbital, as between the atoms. Most metals' empty p shells aren't projected on, so their neighbours' counts and shares take in part of that weight.", "The d shells of Y and Sc are wide enough to take in part of the neighbours' states, so their weight in the filled states and at the Fermi level can be too high."], "structure": {"cell": {"a": 7.527, "c": 3.316}, "sites": [["Y", "1a", 0, 0, 0], ["Sc", "2c", "1/3", "2/3", 0], ["Zn", "6k", 0.3379, 0, 0.5]], "relaxed_in": "r²SCAN", "starting_structure": "a calculated one from the Alexandria database"}, "values": {"filled_shells": {"Y 4d": {"electrons_per_atom": 2.8, "centre_eV": -2.11, "lower_mark_eV": -5.9, "upper_mark_eV": -0.4}, "Sc 3d": {"electrons_per_atom": 2.1, "centre_eV": -1.57, "lower_mark_eV": -5.2, "upper_mark_eV": -0.2}, "Zn 3d": {"electrons_per_atom": 9.9, "centre_eV": -7.32, "lower_mark_eV": -7.8, "upper_mark_eV": -6.9}}, "states_at_the_fermi_level_per_eV_per_atom": 0.57, "mean_states_per_eV_per_atom_in_ranges_from_the_fermi_level": {"−1.5 to 0 eV": 0.58, "−0.3 to 0 eV": 0.49, "0 to 0.3 eV": 0.78, "0 to 1.5 eV": 0.53}, "shares_at_the_fermi_level_percent": {"Sc 3d": 49, "Y 4d": 19, "Zn 3d": 2, "the rest": 31}, "states_at_the_fermi_level_per_eV_per_atom_of_its_element": {"Y 4d": 0.98, "Sc 3d": 1.25, "Zn 3d": 0.014}}, "ground_state": {"method": "r²SCAN", "program": "our DFT code", "energy_above_hull_meV_per_atom": 29, "magnetic_order": "none"}, "notes_on_the_results": {"notes": ["Within 1.5 eV of the Fermi level the density of states, per eV and atom and averaged over about 0.1 eV, is highest (0.85) at +0.20 eV. It stays above half of that from −1.43 to +1.18 eV. Within 1.5 eV of the Fermi level it is lowest (0.34) at +1.40 eV."]}, "run_times": {"this_property": ["Our DFT code, r²SCAN single point with density of states (9 atoms, 396 k-points, 2,000-point k-mesh for the density of states): 12 s on 16 vCPUs (AMD EPYC)."]}}